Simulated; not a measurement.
{"fragment": "Sc(cyclo[C(CH2)CHCHCHCH])(MeCp)2", "formula": "ScC18H20", "abbreviations": {"MeCp": "methylcyclopentadienyl, C6H7"}, "face": "ScSi(010)", "about": "Part of a network of reactions for the thermal atomic layer deposition of ScSi on itself. The slab was cut from the crystal at rev-vdW-DF2's lattice (a = 3.975, b = 9.870, c = 3.658 Å), and is 7.6 Å thick, with its lowest 50% of atoms held and Sc and Si outermost. In rev-vdW-DF2 it had the lowest surface energy of 26 endings of 9 low-index faces that aren't polar, each in its smallest cell, at chemical potentials midway between those of the film's equilibria with its two neighbouring solids. In rev-vdW-DF2's tests of this slab with Cl, CO and an adatom, a finer k-mesh than the energies' moved an energy of adsorption by up to 0.01 eV (0.6%), a wider cell (where the site was the same) by 0.007 eV (0.3%), and more held layers by 0.02 eV (1.1%), where the percentages are of those energies' mean size. Its low work function can bring the program's warning of density in the vacuum, but 7.5 Å more vacuum moved the energies of HN(CH₃)₂, CH₃ and Br by at most 0.001 eV (0.1% of their binding).", "method": "Plane-wave PAW DFT. rev-vdW-DF2 made the structures and vibrations, from starts that learned potentials proposed, and r²SCAN+rVV10, optB88-vdW and RPBE are single points on those structures. optB88-vdW is close kin to rev-vdW-DF2, so their agreement shows little, and RPBE has no dispersion, so it binds large fragments too weakly. A star marks what is adsorbed. Each fragment is alone in its cell on a clean face, where a film that grows is crowded and rough. Energies are electronic, with no zero-point energy unless they say so. The slab is Sc44Si44, with its lowest 44 atoms held, in a cell of 1.60 nm² by 27.5 Å, with a dipole correction. Its k-mesh is 2×2 shifted for structures and 2×2 shifted for energies, which are extrapolated from a Gaussian smearing of 0.2 eV. Each energy had a search for lower electronic states. rev-vdW-DF2's also tested for a magnet, and the other methods have spin only where it found one. Free molecules and solids were relaxed in rev-vdW-DF2 too, in cells and meshes of their own, and each method has one cutoff for them and the slab. Atoms count as bonded within 1.22 times the sum of their covalent radii plus 0.1 Å, and hollows of different stacking aren't told apart. Wavenumbers are with the slab held still, so by the reduced mass the stretch of a bond to one of its atoms is too low, by up to about half where that atom is much the lighter.", "search": "The learned potential PET-MAD relaxed 112 starts, which were made by docking it at random sites. It then tried 96 changes to the lowest. Another learned potential relaxed 144 more starts. DFT relaxed 4 of the proposed structures.", "known_errors": ["Against 9 binding energies of H, O and small molecules on Ru, Rh and Ir, derived from measurements, the mean absolute error was 0.33 eV (29% of the mean size) in rev-vdW-DF2, 0.49 (43%) in r²SCAN+rVV10, 0.33 (29%) in optB88-vdW and 0.29 (25%) in RPBE. In rev-vdW-DF2, all of them were too strong. RPBE's error is mostly that of NH₃ and two alkanes, which it binds too weakly or not at all. In rev-vdW-DF2, 7 differences between them of over 0.2 eV (0.61 on average) were 25% off, and 100% had the right sign. So rev-vdW-DF2 missed our pass mark (0.2 eV and 25%, with differences under 50% off and 85% right in sign). Trends between faces are barely tested. No measured case had a halogen, a precursor or a large ligand, or was on Mo or a compound.", "In all 26 whole reactions that were checked against tabulated enthalpies (of metal halides, carbonyls and RuO₄), all four methods put the way from the gaseous precursor to the film too far uphill, by a mean 1.6 to 1.9 eV a molecule (47% to 57% of the mean size). Their spread doesn't show this error, and how it's shared among the steps is unknown.", "A random 75 early fragments were searched again, about three times as hard and from another seed. In rev-vdW-DF2 that found a state over 0.1 eV lower (3% of a mean formation energy) in 6 of them, by at most 0.8 eV. The larger ones among them had had about 50 to 65 starts on PET-MAD, where later ones have 112."], "first_starts_that_became_something_else_on_PET-MAD": {"Sc(cyclo[C(CH2)CHCHCHCH])(MeCp)* + (MeCp)*": 5, "Sc(MeCp)2* + cyclo[C(CH2)CHCHCHCH]*": 2, "Sc([CH3][C]1[CH][CH][CH]([CH2][C]2[CH][CH][CH][CH]2)[CH]1)(MeCp)*": 2, "Sc([CH2][C]1[CH][CH][CH]([C]2([CH3])[CH][CH][CH][CH]2)[CH]1)(MeCp)*": 1, "others": 3}, "formation_energy_eV": {"reaction": "Sc(solid) + 18 CH4(g) → Sc(cyclo[C(CH2)CHCHCHCH])(MeCp)2* + 26 H2(g)", "rev-vdW-DF2": 13.54, "r²SCAN+rVV10": 15.68, "optB88-vdW": 13.17, "RPBE": 18.94, "range": "5.77 eV, 38% of their mean size (2.51 eV without RPBE)", "signs": "agree"}, "in_rev-vdW-DF2": {"bonded": "Sc to 3 Sc and 1 Si; C to 1 Sc (×9); H to 1 Sc (×3)", "bonds_to_the_slab_Å": {"Sc1–Si(s)": [2.93], "Sc1–Sc(s)": [3.29, 3.67, 3.69], "C2–Sc(s)": [2.32], "C5–Sc(s)": [2.58], "C6–Sc(s)": [2.53], "C8–Sc(s)": [2.51], "C10–Sc(s)": [2.52], "C12–Sc(s)": [2.55], "C21–Sc(s)": [2.61], "H22–Sc(s)": [2.28], "C23–Sc(s)": [2.63], "H24–Sc(s)": [2.27], "C32–Sc(s)": [2.52], "H33–Sc(s)": [2.16]}, "own_bonds_Å": {"Sc1–C2": 2.52, "Sc1–H4": 2.28, "C2–C5": 1.51, "C5–C6": 1.44, "C6–C8": 1.42, "C8–C10": 1.42, "C5–C12": 1.44, "C10–C12": 1.41, "Sc1–C18": 2.62, "C14–C18": 1.5, "Sc1–C19": 2.59, "C18–C19": 1.42, "Sc1–C21": 2.57, "C19–C21": 1.42, "Sc1–C23": 2.52, "C21–C23": 1.43, "Sc1–C25": 2.54, "C18–C25": 1.42, "C23–C25": 1.42, "Sc1–C31": 2.72, "C27–C31": 1.49, "Sc1–C32": 2.73, "C31–C32": 1.42, "Sc1–C34": 2.62, "C32–C34": 1.44, "Sc1–C36": 2.48, "C34–C36": 1.41, "Sc1–C38": 2.52, "C31–C38": 1.41, "C36–C38": 1.43}, "bader_charge_e": -1.21, "bader_charges_e": {"Sc1": 1.57, "C2": -0.5, "C5": -0.14, "C6": -0.16, "C8": -0.16, "C10": -0.16, "C12": -0.15, "C14": 0.04, "C18": -0.08, "C19": -0.14, "C21": -0.28, "C23": -0.25, "C25": -0.13, "C27": 0.03, "C31": -0.07, "C32": -0.29, "C34": -0.2, "C36": -0.15, "C38": -0.16}, "work_function_eV": {"clean": 2.94, "with_it": 2.87}, "d_band_centre_of_the_bonded_atoms_when_clean_eV": 1.38, "largest_move_of_a_slab_atom_Å": 0.39, "wavenumbers_cm-1": "50 57 63 81 93 99 107 117 136 141 162 169 174 176 189 199 206 217 242 251 259 270 299 306 314 336 341 359 419 479 580 587 589 594 600 613 629 631 639 649 709 717 732 735 766 785 795 807 825 829 833 836 842 857 904 939 945 965 967 1008 1013 1025 1026 1029 1039 1042 1053 1068 1076 1081 1086 1141 1206 1217 1224 1238 1261 1266 1304 1341 1350 1354 1365 1366 1374 1388 1390 1400 1407 1424 1428 1434 1436 1446 1458 1485 1489 2806 2843 2858 2893 2911 2943 2949 2957 2992 3003 3023 3091 3106 3116 3122 3129 3132 3136 3154 3155", "poses_and_their_eV_above_it_on_the_structures_mesh": [["Sc to 3 Sc and 1 Si; C to 1 Sc (×9); H to 1 Sc (×3)", 0.0], ["Sc to 2 Sc and 1 Si; C to 1 Sc (×9); H to 1 Sc (×3)", 0.06], ["Sc to 3 Sc and 1 Si; C to 1 Sc (×9); H to 1 Sc (×3)", 0.07], ["Sc to 3 Sc and 1 Si; C to 1 Sc (×9); H to 1 Sc (×3)", 0.12]], "structure_Å": "Sc1 0.00 0.00 2.57; C2 2.51 -0.18 2.45; H3 2.88 -1.22 2.35; H4 2.09 -0.15 3.48; C5 3.72 0.72 2.43; C6 3.81 2.15 2.52; H7 2.98 2.84 2.52; C8 5.17 2.52 2.70; H9 5.53 3.54 2.82; C10 5.95 1.34 2.71; H11 7.03 1.28 2.82; C12 5.07 0.24 2.54; H13 5.35 -0.81 2.55; C14 -0.47 1.21 6.07; H15 -0.77 2.09 6.66; H16 0.51 0.89 6.44; H17 -1.20 0.42 6.28; C18 -0.41 1.58 4.62; C19 -1.51 1.75 3.74; H20 -2.55 1.53 3.96; C21 -1.04 2.34 2.54; H22 -1.73 2.75 1.78; C23 0.37 2.49 2.65; H24 1.07 2.98 1.95; C25 0.75 2.01 3.93; H26 1.76 2.02 4.33; C27 1.88 -3.14 3.73; H28 1.75 -4.11 4.24; H29 2.60 -2.55 4.32; H30 2.33 -3.35 2.74; C31 0.57 -2.45 3.59; C32 -0.39 -2.70 2.57; H33 -0.28 -3.60 1.93; C34 -1.61 -2.03 2.92; H35 -2.56 -2.10 2.39; C36 -1.38 -1.35 4.13; H37 -2.13 -0.77 4.67; C38 -0.04 -1.59 4.53; H39 0.44 -1.24 5.45; Si(s) -0.48 0.04 -0.33; Sc(s) -0.20 2.70 0.09; Sc(s) 2.20 -0.45 0.16; Sc(s) -0.81 -2.61 0.08; Sc(s) 5.02 1.59 0.37"}, "notes_on_the_results": {"doubts": ["It has a ring that lies on the slab, and holds its Sc by only one carbon, so it's well on the way to splitting."]}, "run_times": ["a search for a fragment's poses with the learned potential PET-MAD (127 atoms): 2,342 s on 16 vCPUs (Intel Xeon).", "relaxations with a learned potential, and not DFT (127 atoms): 45 s on one shared H100.", "rev-vdW-DF2 relaxation of a slab, 5 runs (88 to 127 atoms): 95 to 3,613 s each on 16 vCPUs (AMD EPYC, Intel Xeon).", "rev-vdW-DF2 single point on a slab, with a search for lower electronic states, 4 runs (88 to 127 atoms): 34 to 495 s each on 16 vCPUs (AMD EPYC, Intel Xeon).", "r²SCAN+rVV10 single point on a slab, with a search for lower electronic states, 2 runs (88 to 127 atoms): 173 to 547 s each on 16 vCPUs (Intel Xeon).", "optB88-vdW single point on a slab, with a search for lower electronic states, 2 runs (88 to 127 atoms): 49 to 127 s each on 16 vCPUs (AMD EPYC, Intel Xeon).", "RPBE single point on a slab, with a search for lower electronic states, 2 runs (88 to 127 atoms): 47 to 48 s each on 16 vCPUs (AMD EPYC, Intel Xeon).", "rev-vdW-DF2 force constants of an adsorbate by finite differences in the DFT code, 7 runs (127 atoms): 660 to 2,127 s each on 16 vCPUs (AMD EPYC, Intel Xeon)."]}